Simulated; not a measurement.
{"formula": "Ca(VO)2(PO4)2", "space_group": "Fdd2", "property": "surface energy and band edges", "of": {"face": "(1 1 1)", "terminations": ["O (out of CaO), with O at 0.86 Å and P at 1.23 Å beneath it as cut", "O, with O at 0.35 Å, O at 0.46 Å, O at 0.75 Å, Ca (out of CaO) at 0.92 Å and P at 1.19 Å beneath it as cut"]}, "method": {"name": "r²SCAN+U (U = 1 eV on V) on a slab", "program": "dft"}, "notes": ["The cut isn't flat, but goes round some atoms.", "The cut breaks 8.6 V–O (1.63 to 2.05 Å) and 6.9 Ca–O (2.37 to 2.67 Å) bonds per nm², for the two new faces together.", "The slab's two sides differ, so its energy and stress are their means, and any pair of numbers is in the order of the terminations.", "With a U, the d or f electrons at a face may have several states, and no other was sought.", "The slab is bare and stoichiometric. A learned potential (PET-OMat) chose its cut.", "The remaining notes are on the crystal's structure and ground state.", "r²SCAN+U can choose the wrong magnetic order, or give one to a crystal that really has none.", "A U can give moments to a compound with one d electron that really has none, as it does the metal SrVO₃, and VO₂, whose ions really pair."], "caution": "Some of these results are doubtful; see the notes after them.", "values": {"mean_surface_energy_J_per_m2": null, "ionisation_energy_eV": null, "electron_affinity_eV": null}, "structure": {"cell": {"a": 11.671, "b": 15.824, "c": 7.207}, "sites": [["Ca", "8a", 0, 0, 0], ["V", "16b", 0.1112, 0.1186, 0.6063], ["P", "16b", 0.0004, 0.2077, 0.9951], ["O", "16b", 0.0006, 0.0831, 0.493], ["O", "16b", 0.0116, 0.1481, 0.8286], ["O", "16b", 0.0137, 0.3493, 0.6661], ["O", "16b", 0.1049, 0.2338, 0.4774], ["O", "16b", 0.108, 0.264, 0.012]], "relaxed_in": "r²SCAN+U (U = 1 eV on V)", "starting_structure": "a measured one from the Crystallography Open Database", "slab": {"atoms": 90, "thickness_A": 17.2, "surface_cell": {"a": 6.86, "b": 8.69, "gamma": 102.6}}}, "ground_state": {"method": "r²SCAN+U", "program": "dft", "energy_above_hull_meV_per_atom": 0, "magnetic_order": "ferromagnetic", "kind_of_order_is_decided_in_this_method": false}, "notes_on_the_results": {"notes": ["As cut, the slab has an electric field inside, from a polar cut or from charge that passes between its sides, and it wasn't relaxed. Another termination of this face needn't have one. Such a field tilts a slab's levels, and makes its energy depend on its thickness. So its figures are unreliable, and none is given as a value.", "The remaining notes are on the crystal's structure and ground state.", "The magnetic order is undecided, since the lowest states are too close to rank with confidence.", "The gap depends on the order: in r²SCAN+U and on the same k-points, another state, with opposed spins and no net moment, has a gap that is 0.09 eV wider."], "on_the_method": {"known_error": "None applies, since it gives no value."}}, "run_times": {"this_property": ["The learned potential PET-OMat, first guess at the structure, which DFT may not use (30 atoms): 11 s on 4 vCPUs (Intel Xeon).", "The learned potential PET-OMat, screening and relaxations of candidate slabs, 6 runs: from 1.9 min (at most 96 atoms, 1 face) to 5.6 min (at most 200 atoms, 6 faces) on 16 vCPUs, summing to 21 min.", "r²SCAN+U relaxation in a fixed cell, 6 runs (spin-polarised): from 55 s (30 atoms, 42 k-points, 6 steps) to 12 min (90 atoms, 18 k-points, cell with vacuum, 8 steps) on 16 vCPUs (AMD EPYC), summing to 38 min.", "r²SCAN+U relaxation in a fixed cell (150 atoms, 18 k-points, spin-polarised, cell with vacuum, 14 steps): 26 min on 32 vCPUs (AMD EPYC).", "r²SCAN+U single point, 16 runs (spin-polarised): from 20 s (30 atoms, 54 k-points) to 19 min (150 atoms, 9 k-points, cell with vacuum) on 16 vCPUs (AMD EPYC), summing to 80 min.", "r²SCAN+U single point, 6 runs (spin-polarised, cell with vacuum): from 11 min (90 atoms, 56 k-points) to 2.0 h (150 atoms, 48 k-points) on 32 vCPUs, summing to 3.4 h.", "r²SCAN+U single point (30 atoms, 36 k-points, spin-polarised): 47 s on 4 vCPUs (AMD EPYC).", "HSE06 single point with band energies (30 atoms, 3×3×3 k-mesh, bands at 4 k-points, spin-polarised): 2.1 min on 16 vCPUs (AMD EPYC).", "r²SCAN+U single point with band energies (30 atoms, 3×3×3 k-mesh, bands at 1 k-point, spin-polarised): 35 s on 4 vCPUs (AMD EPYC).", "HSE06 single point (90 atoms, 6 k-points, spin-polarised, cell with vacuum): 6.2 h on 32 vCPUs (AMD EPYC).", "Together these used 360 vCPU-hours.", "These runs were for 6 cuts of its faces together."]}}